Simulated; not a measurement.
{"subject": "SiGe with B on 0.926% of the Si sites (2.2×10²⁰ cm⁻³)", "series": ["Dopants on 0.926% of the Si sites of SiGe (2.2×10²⁰ cm⁻³)", "B on Si in SiGe"], "host": {"name": "SiGe", "space_group": "F-43m", "conventional_vectors_ang": {"a": [5.547, 0.0, 0.0], "b": [0.0, 5.547, 0.0], "c": [0.0, 0.0, 5.547]}, "about": "Its lattice was relaxed beforehand in our DFT code, with r²SCAN. It's an ordered model of an alloy whose real crystals are usually disordered.", "conduction_edge_at": "0.83 of the way from Γ to X", "valence_edge_at": "Γ"}, "cell": {"about": "One neutral dopant in a periodic cell with the undoped lattice, so the dopants form an ordered array, all of them substitutional, with no pairs, clusters or compensating defects. It doesn't show whether so much can be dissolved, or how much of it would be active in a real sample. In particular, one neutral dopant can't form a negative DX centre by taking another's electron.", "formula": "Ge108Si107B", "nearest_dopants_apart_ang": 16.6, "vectors_ang": [[16.64, 0.0, 0.0], [0.0, 16.64, 0.0], [0.0, 0.0, 16.64]]}, "structure": {"method": "r²SCAN in VASP 6.6.1 (our patched build), on a k-mesh of 3×3×3, through Γ, with our own optimiser. PBEsol first relaxed 6 starts with no symmetry in a cell of 64 atoms: the dopant on its site, with its neighbours moved out or in, with a bond broken in either of two ways, and shaken. r²SCAN then relaxed the lowest few there, each with the symmetry that it nearly had, and the best once more with no symmetry and a bond stretched. The lowest, and up to three others that might be lower at this concentration, were then relaxed in this cell. A form with less symmetry is taken only if it's lower by about 0.03 eV. In r²SCAN, a dopant whose valence differs from the replaced atom's began with a moment, and unless one is given lost it, or was lower without it. A hybrid's own relaxation, which wasn't run, might trap a carrier that this leaves free.", "site": "Si site, beside 4 Ge", "point_group": "-43m", "keeps_the_site's_symmetry": true, "dopant's_move_ang": 0.0, "bonds_ang": ["Ge 2.146", "Ge 2.146", "Ge 2.146", "Ge 2.146"], "the_replaced_atom's_bonds_ang": ["Ge 2.402", "Ge 2.402", "Ge 2.402", "Ge 2.402"], "atoms_near_the_dopant_ang": ["B 0.000 0.000 0.000", "Ge -1.239 -1.239 -1.239", "Ge -1.239 1.239 1.239", "Ge 1.239 -1.239 1.239", "Ge 1.239 1.239 -1.239", "Si -0.014 2.722 2.722", "Si 0.014 2.722 -2.722", "Si 0.014 -2.722 2.722", "Si -0.014 -2.722 -2.722", "Si 2.722 -0.014 2.722", "Si 2.722 0.014 -2.722", "Si 2.722 2.722 -0.014", "Si 2.722 -2.722 0.014", "Si -2.722 0.014 2.722", "Si -2.722 -0.014 -2.722", "Si -2.722 2.722 0.014", "Si -2.722 -2.722 -0.014"]}, "lattice_strain": {"method": "r²SCAN in VASP 6.6.1 (our patched build): the doped cell's stress, less the undoped cell's and corrected for the plane waves' cutoff and the forces left on its atoms, over the host's stiffness. This is the strain that would free the cell, to first order, averaged over the dopant's orientations. It includes the free carriers' own effect. The bands below are at the undoped lattice, and the gap's further change is the undoped host's under this strain, in r²SCAN.", "known_error": "Against measured lattices, for 17 dopants in Si, Ge, diamond, GaAs, GaSb and two oxides, the median error in the strain over the dopants' density was 0.25 Å³, or 9%, with every sign right, which passed our check. In those oxides, Nb's in SrTiO₃ was 1% too large, and Sn's in In₂O₃ 37% too small. It has no layered host.", "mean_linear_strain_percent": -0.125, "linear_strain_over_the_dopants'_density_ang3": -5.74, "gap's_further_change_eV": -0.006}, "bands": {"method": "Each method is a self-consistent run in VASP 6.6.1 (our patched build) on the structure above, with a Gaussian smearing of 0.08 eV and no spin–orbit coupling. Our own script unfolds its orbitals by projecting them on the host's Bloch states. A doped cell's band edge is where most of the weight of the host's edge state has gone, so the dopant's own states may lie in the gap beyond it. Where the dopant splits degenerate states, an edge or valley is the mean of those that fold onto one k-point of the cell. Changes are from the same cell with no dopant, and an edge's own shift is against the mean potential at the cores of the host's atoms beyond the dopant's neighbours. A share on an atom is that of the weight within all the atoms' spheres. Carriers count as free where over half of their orbital (or 35%, if that gives a whole number of them) lies on the host's few states nearest the edge, or nearly all on its nearest dozen, and the edge itself holds some. Two filled orbitals that share one such state evenly count as one. The plane waves reach 330 eV, with the PAW files B_GW, Ge_GW and Si_GW. The undoped host's Fermi surface for that many carriers comes from fine k-meshes of its primitive cell, in the same method, at 0 K, and gives the rigid bands' values. The unfolded band's shift and slope at 4 pairs of k-points then give the values with the dopant, and those with the same carriers in a uniform background in its place. Those points lie away from the array's Bragg planes, on HSE06's surface for the nearest of 0.5, 1, 2 or 3 carriers in the cell. An ordered array also slows an orbital just by mixing in the host's states that it folds nearby, as a random alloy wouldn't. So the slope is divided by that which the same mixture of up to 14 of the nearest would have in the rigid bands. The Fermi level and the edges keep the array's repulsion between those states, except among nearly level ones, whose mean is taken. The optical mass is ne²/ε₀ωp², with ωp unscreened, so a measured plasma edge lies lower by about √ε∞. It has no enhancement by phonons. None of these functionals has the carriers' dynamical screening, which narrows a real doped crystal's gap, and only the hybrid has part of their exchange. The array folds host states near the valence edge onto each other, and the dopant's self-consistent potential mixes them. The scattering potential is the root-mean-square matrix element between those that first become nearly level, about 0.14 eV from the edge and 0.38 Å⁻¹ apart, times the cell's volume. Where a second band is nearly level at the same wavevector, the mean includes the element with it too, which may be zero by symmetry. In the Born approximation the rate of scattering between them goes as its square. It isn't a mobility, and says nothing of scattering between other states. It's left out where the dopant mixes them strongly with further levels.", "known_error": "The masses missed our check against measured plasma energies: for 10 pairs of host and dopant, HSE06's median error was 32%, and the meta-GGAs' 19 to 34%. In HSE06, Mo in In₂O₃ got no mass, and counts as a miss. P in Ge was within 1%, Sn in In₂O₃ about 10% too light, C in GaAs 45% too heavy, and Nb in SrTiO₃ 65% too light. Two labs' masses for Al in ZnO themselves differ by a factor of 1.8. The rise of the absorption edge, or of the Fermi level over the valence edge, missed our check: for 10 donors in oxides and GaN, HSE06's was always above the measured one, by a median of 0.24 eV, or 82%, and the meta-GGAs' by 0.23 to 0.29 eV. It had the right order in 39 of the 41 pairs of one lab's samples that differ by over 0.05 eV. The gap's narrowing by carriers missed our check: for Si in β-Ga₂O₃ and Zn in GaAs, HSE06 gave only about 12% of that inferred from measurements, and the meta-GGAs about 5%. In our tests on F in ZnO and Al in Si, a cutoff of 620 eV with finer grids moved the meta-GGAs' change of gap, Fermi level and mass by at most 1%. For Al in 54 atoms of Si, a finer k-mesh moved HSE06's by 3%, 1% and under 1%. The array's shape matters. For 147 dopants in two shapes of cell, scaled to one concentration, r²SCAN's change of gap differed by a median of 0.012 eV (28% of it), and for one in ten by over 0.04 eV, or more than its own size. Between two shapes of cell, for 120 donors and acceptors in r²SCAN, the dopant's effect on the Fermi level differed by a median of 0.006 eV (2% of its depth), and for one in ten by over 0.04 eV (9%). Its effect on the mass differed by under 4% of the mass for nine in ten.", "r²SCAN, a meta-GGA": {"k_mesh": "3×3×3, through Γ", "spin": "It was run without spin.", "outcome": "Each dopant gives 1 free hole to the host's valence band, or 2.2×10²⁰ cm⁻³.", "undoped_gap_eV": 0.774, "gap_change_eV": -0.008, "conduction_edge": {"shift_eV": 0.018, "weight_kept_percent": 100, "on_the_dopant_percent": 0.2}, "valence_edge": {"shift_eV": 0.026, "weight_kept_percent": 100, "on_the_dopant_percent": 0.7}, "next_valleys": [{"band": "conduction", "at": "L", "from_the_edge_when_undoped_eV": 0.421, "change_eV": -0.008}], "free_holes": {"with_the_dopant": {"fermi_level_below_the_valence_edge_eV": 0.136, "fermi_level_below_the_conduction_edge_eV": 0.902, "optical_mass_in_electron_masses": 0.28, "unscreened_plasma_energy_eV": 1.03}, "undoped_in_a_uniform_background": {"gap_change_eV": 0.005, "fermi_level_below_the_valence_edge_eV": 0.137, "optical_mass_in_electron_masses": 0.28, "unscreened_plasma_energy_eV": 1.03}, "undoped_with_rigid_bands": {"fermi_level_below_the_valence_edge_eV": 0.137, "optical_mass_in_electron_masses": 0.28, "unscreened_plasma_energy_eV": 1.03, "states_at_the_fermi_level_per_eV_cm3": 2.5e+21}, "rigid_bands'_change_with_spin_orbit_coupling": {"fermi_level's_depth_eV": 0.051, "optical_mass_percent": 19}}, "band_at_the_fermi_surface": {"slope_over_the_undoped_band's": 1.0, "at_each_pair_of_k_points": [1.0, 1.0, 1.0, 1.0], "with_only_the_seven_nearest_put_down_to_the_array": 1.0, "with_the_array's_own_slowing": 1.0, "weight_kept_percent": 99, "on_the_dopant_percent": 0.7, "mostly_in_its_shell": "p", "on_the_replaced_atom_when_undoped_percent": 0.4}, "scattering_potential_for_holes_eV_ang3": 43.0}, "TASK, a meta-GGA made for band gaps": {"k_mesh": "3×3×3, through Γ", "spin": "It was run without spin.", "outcome": "Each dopant gives 1 free hole to the host's valence band, or 2.2×10²⁰ cm⁻³.", "undoped_gap_eV": 1.105, "gap_change_eV": -0.011, "conduction_edge": {"shift_eV": 0.02, "weight_kept_percent": 100, "on_the_dopant_percent": 0.2}, "valence_edge": {"shift_eV": 0.031, "weight_kept_percent": 100, "on_the_dopant_percent": 0.6}, "next_valleys": [{"band": "conduction", "at": "L", "from_the_edge_when_undoped_eV": 0.541, "change_eV": -0.011}], "free_holes": {"with_the_dopant": {"fermi_level_below_the_valence_edge_eV": 0.152, "fermi_level_below_the_conduction_edge_eV": 1.247, "optical_mass_in_electron_masses": 0.257, "unscreened_plasma_energy_eV": 1.08}, "undoped_in_a_uniform_background": {"gap_change_eV": 0.005, "fermi_level_below_the_valence_edge_eV": 0.153, "optical_mass_in_electron_masses": 0.256, "unscreened_plasma_energy_eV": 1.08}, "undoped_with_rigid_bands": {"fermi_level_below_the_valence_edge_eV": 0.153, "optical_mass_in_electron_masses": 0.256, "unscreened_plasma_energy_eV": 1.08, "states_at_the_fermi_level_per_eV_cm3": 2.2e+21}}, "band_at_the_fermi_surface": {"slope_over_the_undoped_band's": 1.0, "at_each_pair_of_k_points": [1.0, 1.0, 1.0, 1.0], "with_only_the_seven_nearest_put_down_to_the_array": 1.0, "with_the_array's_own_slowing": 1.0, "weight_kept_percent": 99, "on_the_dopant_percent": 0.7, "mostly_in_its_shell": "p", "on_the_replaced_atom_when_undoped_percent": 0.4}, "scattering_potential_for_holes_eV_ang3": 50.0}, "LAK, a meta-GGA made for gaps and bonding": {"k_mesh": "3×3×3, through Γ", "spin": "It was run without spin.", "outcome": "Each dopant gives 1 free hole to the host's valence band, or 2.2×10²⁰ cm⁻³.", "undoped_gap_eV": 1.112, "gap_change_eV": -0.01, "conduction_edge": {"shift_eV": 0.019, "weight_kept_percent": 100, "on_the_dopant_percent": 0.1}, "valence_edge": {"shift_eV": 0.029, "weight_kept_percent": 99, "on_the_dopant_percent": 0.7}, "next_valleys": [{"band": "conduction", "at": "L", "from_the_edge_when_undoped_eV": 0.45, "change_eV": -0.008}], "free_holes": {"with_the_dopant": {"fermi_level_below_the_valence_edge_eV": 0.133, "fermi_level_below_the_conduction_edge_eV": 1.235, "optical_mass_in_electron_masses": 0.297, "unscreened_plasma_energy_eV": 1.0}, "undoped_in_a_uniform_background": {"gap_change_eV": 0.004, "fermi_level_below_the_valence_edge_eV": 0.134, "optical_mass_in_electron_masses": 0.296, "unscreened_plasma_energy_eV": 1.01}, "undoped_with_rigid_bands": {"fermi_level_below_the_valence_edge_eV": 0.134, "optical_mass_in_electron_masses": 0.296, "unscreened_plasma_energy_eV": 1.01, "states_at_the_fermi_level_per_eV_cm3": 2.5e+21}}, "band_at_the_fermi_surface": {"slope_over_the_undoped_band's": 1.0, "at_each_pair_of_k_points": [1.0, 1.0, 1.0, 1.0], "with_only_the_seven_nearest_put_down_to_the_array": 0.99, "with_the_array's_own_slowing": 0.99, "weight_kept_percent": 99, "on_the_dopant_percent": 0.8, "mostly_in_its_shell": "p", "on_the_replaced_atom_when_undoped_percent": 0.4}, "scattering_potential_for_holes_eV_ang3": 47.0}, "no_result": {"HSE06": "It wasn't run in this cell."}, "agreement": "The methods agree on the number of free carriers. At the undoped lattice the gap changes by no more than 0.01 eV in r²SCAN and LAK, and narrows in TASK. Against the rigid bands', the optical mass changes by no more than 8% in r²SCAN, TASK and LAK."}, "run_times": ["PBEsol relaxation of a doped cell in VASP, 6 runs (64 atoms): 197 to 489 s each on 8 vCPUs (AMD EPYC, Intel Xeon).", "r²SCAN relaxation of a doped cell in VASP (64 atoms): 533 s on 16 vCPUs (AMD EPYC).", "r²SCAN relaxation of a doped cell in VASP, 3 runs (64 to 216 atoms): 1,146 to 3,625 s each on 32 vCPUs (AMD EPYC).", "r²SCAN bands of the doped cell in VASP (216 atoms): 2,020 s on 32 vCPUs (AMD EPYC).", "r²SCAN bands of the undoped cell in VASP (216 atoms): 2,831 s on 32 vCPUs (AMD EPYC).", "r²SCAN bands of the undoped cell with carriers in a uniform background in VASP (216 atoms): 2,676 s on 32 vCPUs (AMD EPYC).", "TASK bands of the doped cell in VASP (216 atoms): 1,730 s on 32 vCPUs (Intel Xeon).", "TASK bands of the undoped cell in VASP (216 atoms): 2,156 s on 32 vCPUs (AMD EPYC).", "TASK bands of the undoped cell with carriers in a uniform background in VASP (216 atoms): 2,442 s on 32 vCPUs (AMD EPYC).", "LAK bands of the doped cell in VASP (216 atoms): 3,420 s on 32 vCPUs (AMD EPYC).", "LAK bands of the undoped cell in VASP (216 atoms): 3,236 s on 32 vCPUs (AMD EPYC).", "LAK bands of the undoped cell with carriers in a uniform background in VASP (216 atoms): 2,493 s on 32 vCPUs (Intel Xeon).", "r²SCAN stress of the doped cell in VASP (216 atoms): 1,599 s on 32 vCPUs (AMD EPYC).", "r²SCAN stress of the undoped cell in VASP (216 atoms): 1,239 s on 32 vCPUs (Intel Xeon)."]}